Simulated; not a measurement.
{"conductor": "Ru (hcp)", "space_group": "P6_3/mmc (194)", "shape": "a free-standing wire along [2-1-10]", "atoms_in_the_bare_cut's_repeat": "Ru10", "nominal_diameter_nm_at_r²SCAN's_lattice": 0.8, "series": ["The wires of Ru (hcp) along [2-1-10]", "Conductors' bare wires of about 0.8 nm in diameter"], "about": "The ballistic conductance counts the channels that are open along the current, with the atoms at rest. It's the most that this perfect periodic structure could pass, with ideal contacts, and isn't a resistivity: a real line conducts far less once it's longer than a mean free path, and roughness can scatter its surface's states most.", "method": "Plane-wave PAW DFT in VASP, in r²SCAN, PBEsol, RPBE and PBEsol+SOC, at 450 eV, with the datasets Ru_pv, about 11 Å of vacuum and no dipole correction. The structure is r²SCAN's, and in PBEsol and RPBE it's scaled evenly to that method's own bulk volume, without being relaxed again. PBEsol+SOC adds spin–orbit coupling to PBEsol's converged potential, without further self-consistency. The self-consistent run, which gives the work function, has a Gaussian smearing of 0.06 eV, and k-points that span 60 Å or more. In its fixed potential we took the bands and their slopes at 96 k-points in r²SCAN, on a mesh that is 4 times as fine near the Fermi level. Our own script then continued each level linearly across its cell of that mesh, found the chemical potential at 300 K, and averaged the number of open channels over the electrons' energies. The bulk's values are calculated likewise, along the same direction. The nominal diameter and cross-section are those of a cylinder that holds the conductor's atoms at the bulk's mean volume for an atom. The excess energy is at 0 K, over as much of the bulk crystal as its atoms make. 1 fΩ m² is 10⁻¹⁵ Ω m², and one quantum is 77.5 µS.", "structure_found_by": "Of the round cuts of about this diameter through the crystal, we took the one that breaks the fewest bonds for its girth, by a count of bonds and not by DFT. It keeps r²SCAN's bulk lattice along its axis, in the shortest repeat. PBEsol relaxed all its atoms, both as cut and from a shaken start with no symmetry. The shaken one ended no lower, to within 5 meV, so r²SCAN then relaxed the other. Longer repeats and other packings weren't searched, so it needn't be the lowest form, and a real wire might reconstruct or break up. r²SCAN's relaxation has 0.1 eV of smearing, and k-points that span 40 Å or more. With those it also tried a start with parallel moments and one with mixed signs. The cell is 0.041 eV lower with moments, so it was relaxed again with them, and the other methods start from those. Each method's final run also started from larger moments, whose state is taken, with no further relaxation, if it's over 3 meV lower. r²SCAN was also searched again with its final run's settings, from parallel and mixed moments, and the lowest settled state is taken if it's over 3 meV lower, in that method alone and with no further relaxation. Another magnetic order may be lower still.", "tests": "Our sums gave free electrons' exact conductance within 1% in one, two and three dimensions, but they can miscount at a node or a small gap, usually upwards, unless the mesh there is very fine. Several metals' bulk conductances are within about 1% of those that a second code, our DFT code, gave by another method, and CoSi's and CuAl2's within 3%. A finer mesh moved most tested bulks' by at most about 1%. In six wires, of Cu, Ru, Mo, NiAl, CoSi and NbAs, a cutoff of 600 eV, 5 Å more vacuum or denser k-points in the self-consistent run moved r²SCAN's conductance by at most 1.3%, its excess energy by 0.2% and its work function by 0.09 eV (2%). Two other settings matter more. ", "lab_check": "The conductance hasn't been checked against measurements. The work functions missed our check, on 24 clean faces of ten elements, in films of 1.5 nm or more, against Derry, Kern and Worth's recommended values (as arXiv:1902.07811 quotes them). On average r²SCAN's were 0.28 eV (5.9%) off, PBEsol's 0.20 eV (4.2%) and RPBE's 0.41 eV (8.7%), mostly too low, where our mark was 5%. Their changes between faces were 38 to 43% off, against a mark of 35%, though about 89% had the right sign.", "doubts": ["Some of these results are doubtful; see the notes after them."], "results": {"r²SCAN": {"ballistic_conductance_along": {"[2-1-10]": {"in_quanta_of_2e2_over_h": 8.9, "per_area_of_the_cross_section_per_fOhm_m2": 1.38, "the_bulk's_per_fOhm_m2": 1.46, "over_the_bulk's": 0.945, "quanta_with_the_chemical_potential_shifted_by_eV": {"-0.2": 8.45, "-0.1": 8.5, "+0.1": 9.87, "+0.2": 10.1}, "percent_in_the_up_spin": 52, "conductivity_over_the_bulk's_if_all_states_had_one_lifetime": 0.558}}, "density_of_states_at_the_chemical_potential_per_eV_and_atom_of_the_conductor": 1.08, "the_bulk's_density_of_states": 0.771, "work_function_eV": 4.63, "excess_energy_eV_per_atom": 1.42, "excess_energy_per_nominal_surface_J_m2": 3.35, "moments_in_the_atoms'_spheres_muB": {"least": -0.09, "most": 0.55, "sum": 1.34}}, "PBEsol": {"lengths_scaled_by": 0.9942, "ballistic_conductance_along": {"[2-1-10]": {"in_quanta_of_2e2_over_h": 9.28, "per_area_of_the_cross_section_per_fOhm_m2": 1.45, "the_bulk's_per_fOhm_m2": 1.47, "over_the_bulk's": 0.989, "quanta_with_the_chemical_potential_shifted_by_eV": {"-0.2": 8.19, "-0.1": 8.56, "+0.1": 11.4, "+0.2": 9.97}, "conductivity_over_the_bulk's_if_all_states_had_one_lifetime": 0.499}}, "density_of_states_at_the_chemical_potential_per_eV_and_atom_of_the_conductor": 1.54, "the_bulk's_density_of_states": 0.777, "work_function_eV": 4.73, "excess_energy_eV_per_atom": 1.498, "excess_energy_per_nominal_surface_J_m2": 3.58, "moments_in_the_atoms'_spheres_muB": "none"}, "RPBE": {"lengths_scaled_by": 1.0099, "ballistic_conductance_along": {"[2-1-10]": {"in_quanta_of_2e2_over_h": 9.31, "per_area_of_the_cross_section_per_fOhm_m2": 1.41, "the_bulk's_per_fOhm_m2": 1.43, "over_the_bulk's": 0.985, "quanta_with_the_chemical_potential_shifted_by_eV": {"-0.2": 8.2, "-0.1": 8.1, "+0.1": 11.3, "+0.2": 9.78}, "conductivity_over_the_bulk's_if_all_states_had_one_lifetime": 0.494}}, "density_of_states_at_the_chemical_potential_per_eV_and_atom_of_the_conductor": 1.68, "the_bulk's_density_of_states": 0.845, "work_function_eV": 4.46, "excess_energy_eV_per_atom": 1.228, "excess_energy_per_nominal_surface_J_m2": 2.84, "moments_in_the_atoms'_spheres_muB": "none"}, "PBEsol+SOC": {"lengths_scaled_by": 0.9942, "ballistic_conductance_along": {"[2-1-10]": {"in_quanta_of_2e2_over_h": 9.05, "per_area_of_the_cross_section_per_fOhm_m2": 1.42, "the_bulk's_per_fOhm_m2": 1.46, "over_the_bulk's": 0.972, "quanta_with_the_chemical_potential_shifted_by_eV": {"-0.2": 8.1, "-0.1": 8.36, "+0.1": 10.8, "+0.2": 9.85}, "conductivity_over_the_bulk's_if_all_states_had_one_lifetime": 0.482}}, "density_of_states_at_the_chemical_potential_per_eV_and_atom_of_the_conductor": 1.54, "the_bulk's_density_of_states": 0.78}}, "agreement_on_the_conductance_per_area": {"[2-1-10]": {"range_across_methods_as_percent_of_their_mean": 5, "it_is": "within 3% of the bulk's in at least one method"}}, "inside_the_wire": {"about": "In r²SCAN. The shares of the conductance along [2-1-10] weigh each state by its projections on the atoms' spheres, which favour d orbitals.", "a_bond_joins_atoms_of_the_ideal_cut_within_A": 3.17, "percent_of_the_bulk's_bonds_lost": 30, "mean_change_in_a_bond's_length_percent": -2.4, "widest_distance_across_between_nuclei_A": 7.2, "percent_of_atoms_that_lost_a_bond": 80, "percent_of_the_conductance_on_those": 87}, "structure_in_r²SCAN": {"repeat_A": [[2.7086, 0.0, 0.0]], "currents'_directions": {"[2-1-10]": [1.0, 0.0, 0.0]}, "atoms_A": [["Ru", 1.354, 4.211, 6.949], ["Ru", 0.0, 5.039, 9.072], ["Ru", 1.354, 2.746, 9.042], ["Ru", 0.0, 6.504, 6.979], ["Ru", 0.0, 1.976, 6.97], ["Ru", 1.354, 7.274, 9.051], ["Ru", 1.354, 4.286, 11.092], ["Ru", 0.0, 4.964, 4.929], ["Ru", 1.354, 2.784, 4.929], ["Ru", 0.0, 6.466, 11.093]], "their_moments_muB": [-0.04, -0.04, 0.37, 0.37, -0.1, -0.1, 0.56, 0.56, -0.08, -0.08]}, "notes_on_the_results": {"doubts": ["It has moments in r²SCAN, unlike the bulk in these runs. r²SCAN tends to overestimate a metal's moments, so they may be too large or spurious.", "The methods differ by over half on the largest moment, which is part of their spread."]}, "run_times": ["r²SCAN relaxation of a bulk crystal, in VASP, 2 runs (2 atoms): 24 to 67 s each on 16 vCPUs (AMD EPYC).", "r²SCAN bands of a bulk crystal, in VASP (2 atoms): 178 s on 16 vCPUs (AMD EPYC).", "PBEsol relaxation of a bulk crystal, in VASP, 2 runs (2 atoms): 9 to 29 s each on 16 vCPUs (AMD EPYC).", "PBEsol bands of a bulk crystal, in VASP (2 atoms): 74 s on 16 vCPUs (AMD EPYC).", "RPBE relaxation of a bulk crystal, in VASP, 2 runs (2 atoms): 18 to 44 s each on 16 vCPUs (AMD EPYC, Intel Xeon).", "RPBE bands of a bulk crystal, in VASP (2 atoms): 67 s on 16 vCPUs (AMD EPYC).", "PBEsol bands with spin–orbit coupling of a bulk crystal, in VASP (2 atoms): 340 s on 16 vCPUs (AMD EPYC).", "PBEsol relaxation of a wire, in VASP, 2 runs (10 atoms): 123 to 198 s each on 16 vCPUs (AMD EPYC).", "r²SCAN relaxation of a wire, in VASP, 2 runs (10 atoms): 279 to 377 s each on 16 vCPUs (AMD EPYC).", "r²SCAN single point of a wire, in VASP, 5 runs (10 atoms): 303 to 1,590 s each on 16 vCPUs (AMD EPYC).", "r²SCAN bands of a wire, in VASP (10 atoms): 2,467 s on 16 vCPUs (Intel Xeon).", "r²SCAN single point of a bulk crystal, in VASP (2 atoms): 160 s on 16 vCPUs (Intel Xeon).", "PBEsol bands of a wire, in VASP (10 atoms): 1,056 s on 16 vCPUs (AMD EPYC).", "PBEsol single point of a wire, in VASP (10 atoms): 163 s on 16 vCPUs (AMD EPYC).", "PBEsol single point of a bulk crystal, in VASP (2 atoms): 46 s on 16 vCPUs (Intel Xeon).", "RPBE bands of a wire, in VASP (10 atoms): 1,177 s on 16 vCPUs (Intel Xeon).", "RPBE single point of a wire, in VASP (10 atoms): 190 s on 16 vCPUs (AMD EPYC).", "RPBE single point of a bulk crystal, in VASP (2 atoms): 57 s on 16 vCPUs (Intel Xeon).", "PBEsol bands with spin–orbit coupling of a wire, in VASP (10 atoms): 2,456 s on 16 vCPUs (AMD EPYC)."]}